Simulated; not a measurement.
{"formula": "K2GdIrO6", "space_group": "Fm-3m", "property": "electric field gradients and quadrupole couplings", "method": {"name": "r²SCAN", "program": "dft", "known_error": "In our tests on 74 crystals, none a known magnet or with a U, 83 quadrupole couplings lay typically 10% from the measured ones, but small ones can be far off, and in four salts with nearly degenerate d orbitals Fe's Mössbauer splittings were mostly 1.6 to 3 times too large."}, "notes": ["The gradients are for atoms at rest. Vzz is the tensor's principal value of largest size. A coupling is the size of eQVzz/h, for the isotope's tabulated quadrupole moment Q (Stone, IAEA, INDC(NDS)-0833, 2021).", "Spin–orbit coupling is left out, which can move the gradients at and beside Gd and Ir. In our tests it moved some heavy elements' by next to nothing, and Bi's in Bi₂Se₃ by over half.", "The gradients are those of the magnetic state, whose order, uneven filling of the orbitals or slight distortion can give a site a gradient or an asymmetry that the structure's symmetry forbids. Where it makes a site's atoms differ, the largest is given. An NQR line leaves out the hyperfine field of that order, which would split it.", "The remaining notes are on the crystal's structure and ground state.", "Without a U, r²SCAN can turn an insulating oxide or halide with moments into a metal.", "The magnetic orders were compared without spin–orbit coupling, which is strong on Ir, and can change which is lowest.", "r²SCAN can give a metal moments that are too large, or that the real one lacks, and can choose the wrong order."], "caution": "The crystal's structure or ground state is in some doubt; see the notes after the results.", "structure": {"cell": {"a": 8.302}, "sites": [["K", "8c", 0.25, 0.25, 0.25], ["Gd", "4a", 0, 0, 0], ["Ir", "4b", 0.5, 0.5, 0.5], ["O", "24e", 0.2721, 0, 0]], "relaxed_in": "r²SCAN", "starting_structure": "a guess, made by putting other elements into another crystal's structure, and relaxing or resizing it with learned potentials"}, "values": {"sites": {"K": {"Vzz_1e21_V_per_m2": 0.0}, "Gd": {"Vzz_1e21_V_per_m2": 0.0}, "Ir": {"Vzz_1e21_V_per_m2": 0.0}, "O": {"Vzz_1e21_V_per_m2": 6.17, "asymmetry": 0.0, "Vzz_axis": "along ⟨100⟩ (towards a neighbouring Ir)", "isotope": "17O", "quadrupole_coupling_size_MHz": 3.82, "highest_NQR_line_MHz": 1.15}}}, "ground_state": {"method": "r²SCAN", "program": "dft", "energy_above_hull_meV_per_atom": 0, "magnetic_order": "ferrimagnetic", "kind_of_order_is_decided_in_this_method": false}, "notes_on_the_results": {"notes": ["Among the atoms of O, Vzz lies along 3 different directions.", "By Löwdin's projections, O's p orbital along the axis of Vzz holds 1.54 electrons, and the two across it 1.70 each on average. These counts move charge from anions to cations, so they compare only between sites with like neighbours, and to about 0.03 electron. In our tests an imbalance of under 0.2 electron followed the gradient poorly.", "The remaining notes are on the crystal's structure and ground state.", "The magnetic order is undecided, since the lowest states are too close to rank with confidence."]}, "run_times": {"this_property": ["r²SCAN single point with electric field gradients, 2 runs (10 atoms, spin-polarised): 20 s (14×14×14 k-mesh) and 24 s (11×11×11 k-mesh) on 16 vCPUs (AMD EPYC).", "r²SCAN single point (10 atoms, 864 k-points, spin-polarised): 1.8 min on 4 vCPUs (Intel Xeon).", "Together these used 19 vCPU-minutes."]}}